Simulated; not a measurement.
{"formula": "TaCo2", "space_group": "Fd-3m", "property": "relaxed structure and ground state", "method": {"name": "PBEsol", "program": "dft", "in_general": "The crystal is relaxed with density functional theory in a plane-wave PAW code, using PBEsol, a GGA functional, with spin. DFT starts from a learned potential's guess (PET-MAD or PET-OMat) where that lies near the starting structure, and from the starting structure too where the guess goes far. A few collinear magnetic orders are tried wherever a moment survives, and the relaxation keeps the starting symmetry unless such an order lowers it. All this is at 0 K, for perfectly ordered crystals, without zero-point energy, spin–orbit coupling, a Hubbard U or long-range dispersion forces."}, "caution": "Some of these results are doubtful; see the notes after them.", "values": {"volume_Å3_per_atom": 12.21, "density_g_per_cm3": 13.54, "formation_energy_eV_per_atom": -0.265, "band_gap_eV": 0.0, "magnetic_order": "ferromagnetic", "net_spin_moment_μB_per_formula_unit": 0.56, "largest_atomic_spin_moment_μB": 0.3}, "structure": {"origin_choice": 2, "cell": {"a": 6.643}, "sites": [["Ta", "8a", 0.125, 0.125, 0.125], ["Co", "16d", 0.5, 0.5, 0.5]], "relaxed_in": "PBEsol", "starting_structure": "a measured one from the Crystallography Open Database", "before_relaxation": {"space_group": "Fd-3m", "origin_choice": 2, "cell": {"a": 6.71}, "sites": [["Ta", "8a", 0.125, 0.125, 0.125], ["Co", "16d", 0.5, 0.5, 0.5]]}}, "measured": ["Measured at an unlisted temperature: a = 6.710 Å (Dopovidi Akademii Nauk Ukrains'koi RSR, Seriya A: Fiziko-Tekhnichni ta Matematichni Nauki, page 852, 1971; COD 1525074). The relaxed volume is 3.0% smaller."], "notes_on_the_results": {"notes": ["Relaxed TaCo₂: space group Fd-3m, 6 atoms in the primitive cell, 12.21 Å³ per atom, 13.54 g/cm³", "Neighbours: Ta has 12 Co at 2.75 Å and 4 Ta at 2.88 Å. Co has 6 Co at 2.35 Å and 6 Ta at 2.75 Å [icosahedron].", "Formation energy: −0.265 eV per atom, from bcc Ta (space group Im-3m) and ferromagnetic hcp Co (space group P6_3/mmc).", "Magnetism: undecided, since the lowest states are too close to rank with confidence. One has no moments, and the results here are for another, which is ferromagnetic, with a net moment of 0.56 μB per formula unit (μ₀M = 0.177 T). The moments within atomic spheres, whose radii are about 0.4 of each atom's shortest bond and so grow with it, are Ta −0.03, Co 0.30 μB. DFT often gives a metal weak moments that the real one lacks, so these may not be real.", "This is the lowest state found from seven collinear starts. On the structure relaxed from parallel spins, rougher runs with fewer k-points give the states these energies in meV per Co: parallel, 0; no moments, +3.6. With the full k-points, and relaxed only where that promised a gain, the best other state lies 2.5 meV per Co higher.", "Band gap (PBEsol): none, so it is a metal. The density of states at the Fermi level, averaged over about 0.1 eV, is 1.36 per eV per atom. Its spin polarisation is 25%, in favour of the minority spin."]}, "run_times": {"this_calculation": ["PBEsol single point, 8 runs: from 3 s (6 atoms, 432 k-points, spin-polarised, light settings) to 23 s (6 atoms, 11×11×11 k-mesh, spin-polarised) on 4 vCPUs, summing to 88 s.", "PBEsol relaxation, 2 runs (6 atoms, 8×8×8 k-mesh, spin-polarised): 16 s (5 steps) and 25 s (6 steps) on 4 vCPUs (Intel Xeon).", "PBEsol single point, 3 runs (spin-polarised, light settings): from 5 s (6 atoms, 432 k-points) to 38 s (12 atoms, 216 k-points) on 4 vCPUs (AMD EPYC), summing to 58 s.", "PBEsol single point, 2 runs (spin-polarised, light settings): 23 s (6 atoms, 432 k-points) and 47 s (12 atoms, 216 k-points) on 16 vCPUs (AMD EPYC).", "PBEsol single point with band energies (6 atoms, 11×11×11 k-mesh, bands at 108 k-points, spin-polarised): 14 s on 4 vCPUs (AMD EPYC).", "Together these used 32 vCPU-minutes."]}}